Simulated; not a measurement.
{"formula": "VCrNi6", "space_group": "Amm2", "property": "electric field gradients and quadrupole couplings", "method": {"name": "r²SCAN", "program": "our DFT code", "known_error": "In our tests on 74 crystals, none a known magnet or with a U, 83 quadrupole couplings lay typically 10% from the measured ones, but small ones can be far off, and in four salts with nearly degenerate d orbitals Fe's Mössbauer splittings were mostly 1.6 to 3 times too large."}, "notes": ["The gradients are for atoms at rest. Vzz is the tensor's principal value of largest size. A coupling is the size of eQVzz/h, for the isotope's tabulated quadrupole moment Q (Stone, IAEA, INDC(NDS)-0833, 2021). A site's number counts its element's sites in the structure's order.", "The gradient at Ni1, Ni2, Ni3 and Ni4 is less sure than the known error says. In our repeats of gradients over 0.3 × 10²¹ V/m² that passed our other checks, our DFT code's and VASP's sizes differed by over a quarter at 17 of 48 sites of Ni and 12 of 44 of Ir, against 4% of all others.", "The gradients are those of the magnetic state, whose order, uneven filling of the orbitals or slight distortion can give a site a gradient or an asymmetry that the structure's symmetry forbids. Where it makes a site's atoms differ, the largest is given. An NQR line leaves out the hyperfine field of that order, which would split it.", "The remaining notes are on the crystal's structure and ground state.", "r²SCAN puts the magnetic metals Cr, Fe and Co too low in energy beside many of their compounds, so one that has been made can seem unstable, most of all where that element is among its competing phases.", "r²SCAN can give a metal moments that are too large, or that the real one lacks, and can choose the wrong order."], "caution": "Some of these results are doubtful; see the notes after them.", "values": {"sites": {"V": {"Vzz_1e21_V_per_m2": -1.05, "asymmetry": 0.41, "Vzz_axis": "along a", "isotope": "51V", "quadrupole_coupling_size_MHz": 1.33, "highest_NQR_line_MHz": 0.279}, "Cr": {"Vzz_1e21_V_per_m2": -0.5, "asymmetry": 0.91, "isotope": "53Cr", "quadrupole_coupling_size_MHz": 1.8, "highest_NQR_line_MHz": 1.02}, "Ni1": {"Vzz_1e21_V_per_m2": -0.94, "asymmetry": 0.88, "isotope": "61Ni", "quadrupole_coupling_size_MHz": 3.7, "highest_NQR_line_MHz": 2.08}, "Ni2": {"Vzz_1e21_V_per_m2": -1.16, "asymmetry": 0.09, "isotope": "61Ni", "quadrupole_coupling_size_MHz": 4.54, "highest_NQR_line_MHz": 2.27}, "Ni3": {"Vzz_1e21_V_per_m2": 2.81, "asymmetry": 0.63, "isotope": "61Ni", "quadrupole_coupling_size_MHz": 11.0, "highest_NQR_line_MHz": 5.86}, "Ni4": {"Vzz_1e21_V_per_m2": -0.99, "asymmetry": 0.72, "isotope": "61Ni", "quadrupole_coupling_size_MHz": 3.88, "highest_NQR_line_MHz": 2.1}}}, "structure": {"cell": {"a": 3.494, "b": 7.108, "c": 7.12}, "sites": [["V", "2a", 0, 0, 0], ["Cr", "2b", 0.5, 0, 0.2716], ["Ni", "2a", 0, 0, 0.5166], ["Ni", "2b", 0.5, 0, 0.7647], ["Ni", "4d", 0, 0.2499, 0.2611], ["Ni", "4e", 0.5, 0.2467, 0.0147]], "relaxed_in": "r²SCAN", "starting_structure": "a calculated one from the Alexandria database"}, "ground_state": {"method": "r²SCAN", "program": "our DFT code", "energy_above_hull_meV_per_atom": 74, "magnetic_order": "ferrimagnetic"}, "notes_on_the_results": {"notes": ["By Löwdin's projections, V's d orbitals hold 3.96 electrons, and dxy + dx²−y² − (dxz + dyz)/2 − dz² is −0.02, with z along the axis of Vzz. These counts move charge from anions to cations, so they compare only between sites with like neighbours, and to about 0.03 electron. A positive imbalance makes Vzz more positive, but uneven p orbitals, which aren't counted, often outweigh it.", "At Cr, Ni1, Ni2, Ni3 and Ni4, a coarser mesh of k-points may change the gradient by up to a quarter, or by 0.04 × 10²¹ V/m² where it is small.", "Where the asymmetry is near 1, Vzz's sign and axis say little."]}, "run_times": {"this_property": ["Our DFT code, r²SCAN single point with electric field gradients, 2 runs (8 atoms, spin-polarised): 3.3 min (2,156 k-points) and 7.1 min (4,352 k-points) on 16 vCPUs (Intel Xeon).", "Our DFT code, r²SCAN single point (8 atoms, 1,008 k-points, spin-polarised): 2.9 min on 16 vCPUs (Intel Xeon).", "Together these used 3.5 vCPU-hours."]}}